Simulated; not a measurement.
{"formula": "TiNb4Tc5", "space_group": "P4/mmm", "property": "relaxed structure and formation energy", "method": {"name": "r²SCAN", "program": "dft", "known_error": "On alloys and other crystals with few anions or none in our tests, it missed measured formation enthalpies by 0.05 eV per atom and volumes by 1.5% on average. Its competing phases and elements may have used any of our builds. Put on one zero, their energies agreed within 0.13 meV per atom in nine of ten, but about one magnetic run in fifty ended in another state."}, "notes": ["A learned potential took the relaxation's first steps, and DFT finished it. No distortion of lower symmetry was looked for, except any that an order of spins or orbitals brings, so the crystal may be unstable against one.", "The hull is built from a list of measured and predicted phases of these elements, in the same method. Most of those were relaxed by a learned potential and then loosely by DFT, which in a few left the potential's cell as it was.", "In our tests the cohesive energies of 22 transition metals missed by 0.4 eV per atom on average, and a compound carries its elements' errors in proportion.", "The density takes Tc's mass number as 98.", "The states at the Fermi level are averaged over about 0.1 eV.", "A label such as Nb1 counts that element's sites, in the structure's order.", "The formation energy is relative to ω-Ti (lower in r²SCAN than its usual form), bcc Nb and hcp Tc.", "Our list of phases has no other structure of this formula, so none was compared.", "Technetium has no stable isotope, so this crystal is radioactive."], "values": {"formation_energy_eV_per_atom": -0.466, "energy_above_hull_meV_per_atom": 8, "cohesive_energy_eV_per_atom": 6.64, "band_gap_eV": 0.0, "states_at_fermi_level_per_eV_per_atom": 0.29, "unenhanced_sommerfeld_coefficient_mJ_per_K2_per_mol_of_atoms": 0.67, "density_g_per_cm3": 9.57, "volume_Å3_per_atom": 15.77, "magnetic_order": "none", "dimensions_of_bonding": 3, "is_polar": false, "nearest_neighbours_Å": {"Nb–Tc": 2.71, "Ti–Tc": 2.72}, "neighbours": {"Ti": "8 Tc at 2.72 Å, 2 Nb at 3.09 Å and 4 Ti at 3.16 Å", "Nb1": "8 Tc (4 at 2.71 and 4 at 2.77 Å), 1 Ti at 3.09 Å and 5 Nb (4 at 3.16 and 1 at 3.20 Å)", "Nb2": "8 Tc (4 at 2.73 and 4 at 2.75 Å) and 6 Nb (4 at 3.16 and 2 at 3.20 Å)", "Tc1": "8 Nb at 2.75 Å and 6 Tc (4 at 3.16 and 2 at 3.17 Å)", "Tc2": "4 Nb at 2.71 Å, 4 Ti at 2.72 Å and 6 Tc (1 at 3.12 and 5 at 3.16 Å)", "Tc3": "8 Nb (4 at 2.73 and 4 at 2.77 Å) and 6 Tc (5 at 3.16 and 1 at 3.17 Å)"}, "lowest_mixture_of_other_formulas": [{"formula": "TiNb5Tc6", "space_group": "Immm", "share_of_atoms": 0.8, "formation_energy_eV_per_atom": -0.469, "structure_is_from": "Alexandria"}, {"formula": "TiNb2Tc3", "space_group": "Cmmm", "share_of_atoms": 0.2, "formation_energy_eV_per_atom": -0.495, "structure_is_from": "Alexandria"}], "energy_above_that_mixture_meV_per_atom": 8}, "structure": {"cell": {"a": 3.161, "c": 15.785}, "sites": [["Ti", "1a", 0, 0, 0], ["Nb", "2g", 0, 0, 0.196], ["Nb", "2g", 0, 0, 0.3987], ["Tc", "1d", 0.5, 0.5, 0.5], ["Tc", "2h", 0.5, 0.5, 0.0987], ["Tc", "2h", 0.5, 0.5, 0.2991]], "relaxed_in": "r²SCAN", "before_relaxation": {"source": "a calculated one from the Open Quantum Materials Database", "space_group": "P4/mmm", "cell": {"a": 3.174, "c": 15.845}, "sites": [["Ti", "1a", 0, 0, 0], ["Nb", "2g", 0, 0, 0.1958], ["Nb", "2g", 0, 0, 0.3986], ["Tc", "1d", 0.5, 0.5, 0.5], ["Tc", "2h", 0.5, 0.5, 0.0981], ["Tc", "2h", 0.5, 0.5, 0.2991]]}}, "notes_on_the_results": {"notes": ["The relaxed crystal is itself among the listed phases, one from OQMD.", "No lower state came from starting with parallel spins."]}, "run_times": {"relaxation_and_ground_state": ["The learned potential PET-MAD, first guess at the structure, which DFT may not use (10 atoms): 13 s on 4 vCPUs (AMD EPYC).", "r²SCAN single point, 5 runs (10 atoms): from 11 s (50 k-points, spin-polarised) to 30 s (576 k-points) on 4 vCPUs (Intel Xeon), summing to 83 s.", "r²SCAN relaxation (10 atoms, 288 k-points, 5 steps): 10 s on 16 vCPUs (Intel Xeon).", "r²SCAN single point with band energies (10 atoms, 324 k-points, bands at 162 k-points): 12 s on 16 vCPUs (Intel Xeon).", "Together these used 12 vCPU-minutes."]}}